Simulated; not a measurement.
{"series": "Substitutional Te at the 30° Shockley partial in diamond-cubic elements", "what_changes": "the host", "about": "These values are gathered from the members' own records, and the series may have further members that aren't given here. A pair of members is compared in the methods that have both. The methods disagree on it if two put it in opposite orders, each by more than any stated margin, and it's otherwise too close to tell if one is within that margin. Signs are counted likewise. A percentage is null where the mean size is within the margin. Agreement between methods doesn't show that they're right.", "quantities": [{"quantity": "the binding energy at the best place found, with the Fermi level at mid-gap unless a note says otherwise, in eV (positive for attraction)", "methods_and_checks": ["Plane-wave PAW DFT, on periodic arrays of dislocations 1 to 4 nm apart. r²SCAN relaxed the structures, and the other methods are single points. This kind of calculation missed its small check against measurements. In Si, r²SCAN binds neutral O 44% and neutral B 90% more strongly than measured, and neutral Au 53% more weakly, though measurements average over sites. A weaker check of sites, mostly against images of nitride alloys, passed with 9 of 10: in eight cases in GaN, AlN and diamond (four from one experiment) r²SCAN puts the solute on the observed side of the core, as its size alone would, and in GaN it picks the dislocation that gathers more Al, but not the one that gathers more Mg. Binding energies in other hosts, and the charge levels, are unchecked."], "members": [{"member": "Si", "note": "Its charge is +1 at the core and +2 in the perfect crystal.", "r²SCAN": 0.55, "HSE06": 0.41, "dielectric-dependent r²SCAN hybrid": 0.52}, {"member": "Ge", "note": "Its charge is 0 at the core and +2 in the perfect crystal. Its record lists doubts.", "r²SCAN": 0.74, "HSE06": 0.76, "dielectric-dependent r²SCAN hybrid": 0.75}], "agreement": {"margin": 0.03, "all methods": {"on_each_member's_sign": {"agree": 2, "disagree": 0}, "on_each_pair's_order": {"agree": 1, "disagree": 0}}, "HSE06 against r²SCAN": {"on_each_member's_sign": {"agree": 2, "disagree": 0}, "on_each_pair's_order": {"agree": 1, "disagree": 0}, "mean_difference": -0.06, "mean_absolute_difference_as_percent_of_the_mean_size": 12.4, "mean_absolute_difference_in_changes_between_members_as_percent_of_their_mean_size": 84.2}, "dielectric-dependent r²SCAN hybrid against r²SCAN": {"on_each_member's_sign": {"agree": 2, "disagree": 0}, "on_each_pair's_order": {"agree": 1, "disagree": 0}, "mean_difference": -0.01, "mean_absolute_difference_as_percent_of_the_mean_size": 3.1, "mean_absolute_difference_in_changes_between_members_as_percent_of_their_mean_size": 21.1}}}]}